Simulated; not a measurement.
{"material": "amorphous Si₈₉Ti₁₁ oxide", "family": "silicate glasses and oxynitrides", "design": {"base": "Si", "second": "Ti", "second_percent": 11, "third": null, "third_percent": 0, "fourth": null, "fourth_percent": 0, "nitrogen": 0}, "nominal_atomic_percent": {"O": 66.67, "Si": 29.67, "Ti": 3.67}, "method": "One cell of this glass, which learned potentials quenched from the melt and DFT then relaxed. One cell's values scatter about the glass's. Springs kept the hot anions from pairing. So fast a quench leaves more disorder than a real glass has, and the composition may really crystallise or unmix. VASP then calculated the cells in r²SCAN+rVV10 at one k-point, without spin. A cell counts as relaxed if no force is over 0.15 eV/Å. A learned potential proposes how the ions follow a strain or a field, and directions in which it slides are pinned. That can leave one cell's modulus a fifth too high. The moduli are Voigt's averages, an upper bound. Neighbours are counted within 1.32 times the cation's usual distance to its three nearest anions, and their means are over the cations. The mean bond length averages each kind of bond's median. The formation energy is from the elements' crystals and molecules, whose runs had their own cutoff and k-meshes, with no correction. The electrons' responses are plain r²SCAN's. The spectrum is of independent electrons on a finer mesh, with the empty bands raised by HSE06's shift. Tauc's line is fitted where α is 30,000 to 100,000 per cm, and no gap is given where it ends well below the cells' lowest transitions. The index is at 633 nm, from ε∞ in a finite field, with that spectrum's dispersion.", "check_against_measurements": {"summary": "Against measurements on dense films and bulk glasses of oxides and oxynitrides, this method's mean error, and its root-mean-square error in a change, were: density 1% low and 5% (45 cases); Young's modulus 18% low and 21% (29 cases); index 1% high and 3% (34 cases); dielectric constant κ 3% low and 37% (76 cases); Tauc gap 13% low and 23% (31 cases, and 1 with no value). Over amorphous materials of all sorts, they were 1% high and 2% for 50 bond lengths, and 1% high and 13% for 53 coordination numbers. No formation energy or thermal conductivity was compared.", "properties": {"density": {"bar": "met", "least_change_taken_as_resolved": "12%"}, "Young's modulus": {"bar": "missed, with an error in a change of 21% (23% among films), against a bar of 11% and 64% for predicting no change", "least_change_taken_as_resolved": "26%"}, "refractive index": {"bar": "missed, with an error in a change of 4.1% among films, against a bar of 3.5% and 19% for predicting no change", "least_change_taken_as_resolved": "7%"}, "dielectric constant κ": {"bar": "missed, with an error in a change of 37% (45% among films), against a bar of 15% and 90% for predicting no change", "least_change_taken_as_resolved": "57%"}, "Tauc gap": {"bar": "missed, with an error in a change of 23%, against a bar of 9% and 39% for predicting no change", "least_change_taken_as_resolved": "26%"}, "mean bond length": {"bar": "missed, with an error in a change of 2.7% among films, against a bar of 2% and 22% for predicting no change", "least_change_taken_as_resolved": "4%"}, "mean coordination number": {"bar": "missed, with an error in a change of 13% (15% among films), against a bar of 10% and 69% for predicting no change", "least_change_taken_as_resolved": "17%"}}}, "atoms_in_the_cell": {"O": 66, "Si": 29, "Ti": 4}, "density_g_per_cm3": 2.337, "youngs_modulus_gpa": 55.388, "mean_coordination": 4.0, "mean_bond_length_angstrom": 1.649, "formation_energy_ev_per_atom": -2.976, "static_dielectric_constant": 4.199, "refractive_index": 1.531, "tauc_gap_ev": 5.51, "bulk_modulus_gpa": 32.22, "shear_modulus_gpa": 22.822, "electronic_dielectric_constant": 2.305, "hse06_gap_between_levels_at_gamma_ev": 5.481, "failures": [], "structure_from_the_learned_potential": {"cubic_cell_side_angstrom": 11.383, "positions_angstrom": {"O": [[7.706, 9.664, 5.927], [6.894, 5.212, 3.709], [1.318, 8.688, 8.333], [2.558, 3.104, 7.985], [8.992, 7.234, 2.367], [2.37, 7.335, 1.852], [5.4, 9.896, 10.565], [8.779, 6.894, 9.597], [2.506, 4.931, 1.081], [7.617, 2.682, 0.957], [7.579, 4.755, 6.145], [5.666, 3.295, 10.628], [11.363, 3.461, 4.055], [10.278, 1.18, 4.907], [1.188, 7.414, 6.112], [7.532, 8.788, 0.54], [6.976, 0.909, 6.098], [10.203, 9.141, 9.763], [6.372, 7.169, 2.158], [3.318, 10.197, 9.05], [5.788, 10.195, 7.228], [6.209, 2.975, 7.499], [5.798, 4.606, 1.44], [1.489, 4.457, 9.98], [2.337, 3.342, 5.247], [2.635, 8.372, 4.146], [4.547, 0.978, 9.97], [5.437, 5.406, 7.77], [0.8, 0.616, 1.096], [3.839, 6.758, 6.005], [7.214, 0.624, 2.747], [7.687, 5.07, 11.173], [10.163, 1.564, 11.019], [0.582, 3.18, 0.758], [3.096, 9.185, 6.562], [1.023, 9.793, 10.964], [11.336, 9.783, 6.228], [1.824, 5.323, 3.582], [1.208, 1.642, 9.695], [7.329, 0.057, 0.197], [7.655, 9.344, 3.111], [7.916, 4.596, 8.675], [4.398, 1.532, 6.208], [0.46, 7.124, 10.455], [10.289, 7.77, 7.567], [5.338, 1.512, 1.089], [10.594, 8.518, 0.871], [3.918, 7.629, 8.456], [10.337, 0.448, 7.901], [3.16, 10.958, 0.237], [2.253, 2.887, 2.702], [5.728, 10.636, 4.445], [8.748, 3.291, 4.165], [3.178, 2.591, 0.158], [10.187, 1.907, 2.323], [6.206, 7.619, 6.99], [1.72, 9.866, 2.177], [10.13, 4.823, 10.301], [5.647, 10.152, 1.762], [6.167, 3.007, 4.84], [0.161, 7.899, 3.163], [7.985, 8.993, 8.443], [4.284, 5.855, 2.995], [11.179, 3.118, 8.412], [1.373, 0.88, 6.399], [11.094, 5.937, 1.374]], "Si": [[6.777, 4.488, 7.541], [11.065, 1.787, 0.963], [1.667, 10.673, 0.776], [6.94, 1.239, 1.264], [6.548, 10.534, 3.06], [1.34, 3.177, 9.032], [1.678, 8.416, 2.854], [5.846, 5.718, 2.602], [10.561, 7.339, 1.982], [7.41, 4.049, 4.687], [0.306, 8.421, 7.051], [2.176, 3.334, 1.147], [4.819, 6.836, 7.324], [10.109, 2.434, 3.876], [2.694, 7.88, 5.661], [5.898, 2.117, 6.168], [2.788, 5.874, 2.39], [8.649, 5.331, 9.904], [4.658, 2.11, 11.121], [6.945, 9.012, 7.238], [4.091, 10.834, 10.295], [6.499, 10.031, 0.35], [2.933, 8.929, 8.164], [7.676, 8.112, 2.041], [6.501, 10.788, 5.86], [1.555, 3.754, 3.915], [6.724, 3.912, 0.332], [11.31, 8.629, 10.818], [9.324, 8.183, 8.818]], "Ti": [[11.082, 0.207, 6.273], [0.278, 5.42, 11.047], [2.694, 2.114, 6.481], [10.827, 1.55, 9.278]]}}, "structure_relaxed_by_dft": {"cubic_cell_side_angstrom": 11.357, "positions_angstrom": {"O": [[7.638, 9.56, 5.93], [6.857, 5.2, 3.714], [1.271, 8.7, 8.308], [2.571, 3.079, 7.954], [8.974, 7.203, 2.367], [2.357, 7.35, 1.828], [5.398, 9.878, 10.513], [8.775, 6.906, 9.599], [2.508, 4.945, 1.052], [7.605, 2.687, 0.942], [7.535, 4.756, 6.155], [5.669, 3.313, 10.576], [0.018, 3.432, 4.077], [10.238, 1.173, 4.88], [1.166, 7.373, 6.112], [7.525, 8.753, 0.519], [6.987, 0.849, 6.081], [10.182, 9.159, 9.76], [6.356, 7.156, 2.148], [3.289, 10.169, 9.037], [5.731, 10.158, 7.228], [6.245, 2.919, 7.503], [5.771, 4.591, 1.443], [1.501, 4.446, 9.953], [2.409, 3.354, 5.215], [2.636, 8.331, 4.149], [4.541, 0.986, 9.909], [5.375, 5.329, 7.79], [0.796, 0.629, 1.08], [3.82, 6.705, 6.018], [7.183, 0.635, 2.736], [7.677, 5.092, 11.174], [10.13, 1.585, 10.975], [0.583, 3.193, 0.734], [3.083, 9.135, 6.561], [1.054, 9.753, 10.965], [11.328, 9.76, 6.148], [1.809, 5.328, 3.554], [1.197, 1.633, 9.664], [7.331, 0.054, 0.187], [7.649, 9.334, 3.087], [7.888, 4.606, 8.681], [4.419, 1.48, 6.206], [0.457, 7.111, 10.416], [10.219, 7.81, 7.542], [5.328, 1.514, 1.05], [10.57, 8.494, 0.877], [3.839, 7.571, 8.476], [10.335, 0.426, 7.854], [3.174, 10.953, 0.243], [2.267, 2.896, 2.669], [5.698, 10.585, 4.424], [8.75, 3.32, 4.169], [3.174, 2.607, 0.112], [10.164, 1.938, 2.307], [6.158, 7.563, 7.095], [1.73, 9.878, 2.204], [10.115, 4.809, 10.275], [5.639, 10.127, 1.735], [6.177, 2.973, 4.847], [0.164, 7.888, 3.17], [7.932, 9.015, 8.479], [4.263, 5.864, 2.987], [11.162, 3.109, 8.373], [1.388, 0.893, 6.363], [11.087, 5.914, 1.376]], "Si": [[6.749, 4.457, 7.554], [11.036, 1.804, 0.944], [1.681, 10.666, 0.788], [6.93, 1.243, 1.245], [6.528, 10.513, 3.041], [1.348, 3.168, 8.999], [1.677, 8.415, 2.859], [5.823, 5.711, 2.597], [10.545, 7.312, 1.988], [7.394, 4.047, 4.693], [0.279, 8.413, 7.016], [2.18, 3.345, 1.113], [4.763, 6.77, 7.365], [10.096, 2.444, 3.867], [2.677, 7.828, 5.662], [5.921, 2.069, 6.169], [2.775, 5.886, 2.366], [8.636, 5.343, 9.9], [4.654, 2.124, 11.055], [6.885, 8.971, 7.276], [4.086, 10.82, 10.26], [6.499, 10.001, 0.325], [2.893, 8.897, 8.165], [7.667, 8.089, 2.028], [6.46, 10.714, 5.85], [1.584, 3.753, 3.9], [6.71, 3.922, 0.33], [11.292, 8.615, 10.8], [9.286, 8.21, 8.82]], "Ti": [[11.075, 0.207, 6.224], [0.289, 5.409, 11.018], [2.725, 2.104, 6.446], [10.79, 1.541, 9.231]]}}, "run_times": ["melt and quench on the learned potential PET-MAD-S 1.6 (with VASP's single points, to correct its pressure), 4 runs (99 to 102 atoms): 4,987 to 5,962 s each on 4 vCPUs (AMD EPYC).", "r²SCAN+rVV10 relaxation in VASP, 6 runs (99 to 102 atoms): 333 to 955 s each on 16 vCPUs (AMD EPYC, Intel Xeon).", "r²SCAN response to a field in VASP, 4 runs (99 to 102 atoms): 738 to 2,007 s each on 16 vCPUs (AMD EPYC, Intel Xeon).", "r²SCAN response to a field in VASP (again, by damped steps, as the Born charges had missed their sum rule), 2 runs (99 to 102 atoms): 1,558 to 2,524 s each on 16 vCPUs (AMD EPYC).", "r²SCAN+rVV10 force constants in VASP, 4 runs (99 to 102 atoms): 476 to 760 s each on 16 vCPUs (AMD EPYC, Intel Xeon).", "r²SCAN+rVV10 elastic constants in VASP, 6 runs (99 to 102 atoms): 838 to 1,487 s each on 16 vCPUs (AMD EPYC, Intel Xeon).", "HSE06 levels in VASP, 4 runs (99 to 102 atoms): 134 to 180 s each on 16 vCPUs (AMD EPYC, Intel Xeon).", "r²SCAN optical spectrum in VASP, 4 runs (99 to 102 atoms): 474 to 661 s each on 16 vCPUs (AMD EPYC, Intel Xeon).", "melt and quench on the learned potential PET-MAD-S 1.6, 2 runs (99 atoms): 7,281 to 7,884 s each on 4 vCPUs (AMD EPYC)."]}